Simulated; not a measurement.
{"formula": "ZrNb2W", "space_group": "P4/mmm", "property": "orbital make-up of the electronic states", "method": {"name": "r²SCAN, with Löwdin's projections of the states", "program": "our DFT code", "known_error": "In our tests on 61 crystals, our DFT code and VASP agreed within 0.05 eV on a centre and 1 point on a share nine times in ten, but another choice of orbitals often changes a share by 10 to 60% of itself, and typically moves a centre by 0.1 eV, or by 0.3 for an early metal's d and 0.7 for a metal's p."}, "notes": ["Our DFT code projects the states on free atoms' orbitals, made orthogonal by Löwdin's method, and our own script averages over energy, so counts and shares are approximate.", "A shell's centre is the mean energy of the middle 80% of its filled states, over all its element's atoms, and its marks are the means around their 10% and 90% points. Its count includes its share of the bonds, so a formally empty shell has one too.", "Energies are from the Fermi level, and states are counted down to −17 eV. A shell may have gaps between its marks, so its centre is a mean and needn't be a level. Weight in a distant band can pull a mark far out, and the centre too.", "Densities of states are of both spins, and are converged to about 5%, except beside narrow peaks and in dips. Those at the Fermi level are averaged over about 0.1 eV, so beside a steep edge they take in its tail.", "The rest of the states lies in shells that aren't named, such as most elements' outer s, or in no orbital, as between the atoms. Most metals' empty p shells aren't projected on, so their neighbours' counts and shares take in part of that weight.", "These states are calculated without spin–orbit coupling, which would split W 5d."], "values": {"filled_shells": {"Zr 4d": {"electrons_per_atom": 3.1, "centre_eV": -1.44, "lower_mark_eV": -3.2, "upper_mark_eV": -0.3}, "Nb 4d": {"electrons_per_atom": 4.3, "centre_eV": -1.86, "lower_mark_eV": -3.7, "upper_mark_eV": -0.4}, "W 5d": {"electrons_per_atom": 5.0, "centre_eV": -2.07, "lower_mark_eV": -3.7, "upper_mark_eV": -0.5}}, "states_at_the_fermi_level_per_eV_per_atom": 1.36, "mean_states_per_eV_per_atom_in_ranges_from_the_fermi_level": {"−1.5 to 0 eV": 1.28, "−0.3 to 0 eV": 1.32, "0 to 0.3 eV": 1.12, "0 to 1.5 eV": 0.71}, "shares_at_the_fermi_level_percent": {"Nb 4d": 48, "Zr 4d": 21, "W 5d": 17, "the rest": 14}, "states_at_the_fermi_level_per_eV_per_atom_of_its_element": {"Zr 4d": 1.16, "Nb 4d": 1.3, "W 5d": 0.9}}, "structure": {"cell": {"a": 3.265, "c": 6.968}, "sites": [["Zr", "1a", 0, 0, 0], ["Nb", "2h", 0.5, 0.5, 0.2768], ["W", "1b", 0, 0, 0.5]], "relaxed_in": "r²SCAN", "starting_structure": "a calculated one from the Alexandria database"}, "ground_state": {"method": "r²SCAN", "program": "our DFT code", "energy_above_hull_meV_per_atom": 118, "magnetic_order": "none"}, "notes_on_the_results": {"notes": ["Within 1.5 eV of the Fermi level the density of states, per eV and atom and averaged over about 0.1 eV, is highest (1.39) at −1.45 eV. Within 1.5 eV of the Fermi level it is lowest (0.48) at +1.15 eV."]}, "run_times": {"this_property": ["Our DFT code, r²SCAN single point with density of states (4 atoms, 605 k-points, 4,000-point k-mesh for the density of states): 20 s on 4 vCPUs (AMD EPYC)."]}}